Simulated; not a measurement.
{"formula": "CaFePoO6", "space_group": "P-31c", "property": "Bader charges", "method": {"name": "r²SCAN+U (U = 2.5 eV on Fe), with Bader's analysis of the density", "program": "our DFT code", "known_error": "In our tests on over 100 crystals, our DFT code's and VASP's mean charges of an element differed by 0.01 e in the median, and by about 0.3 e at most, in perchlorates, where our DFT code's match a calculation with all the electrons."}, "notes": ["Sites are numbered by element in the order of the structure's list, and are given only where an element's atoms differ by 0.05 e or more.", "A range is over the atoms of one site, which the magnetic order or its distortion makes unlike.", "A Bader charge is not an oxidation state: in a salt it's usually smaller, and in an alloy it also counts how the atoms share the space.", "Our own script averages the atoms' charges, and gives any maximum of the density on a bond between two like atoms of a non-metal or metalloid to those atoms.", "The values leave out spin–orbit coupling.", "The remaining notes are on the crystal's structure and ground state.", "Nearly all the compounds of Po from which the hull is built are copies of like elements' compounds, so a missing competing phase is likelier than usual.", "In our tests on oxides, the gap in r²SCAN with a U missed measured ones by 0.5 eV on average, and was about as often too wide as too narrow.", "r²SCAN+U can choose the wrong magnetic order, or give one to a crystal that really has none."], "caution": "The crystal's structure or ground state is in some doubt; see the notes after the results.", "values": {"mean_charges_e": {"Ca": 1.68, "Fe": 1.98, "Po": 2.99, "O": -1.11}, "charges_of_unlike_sites_e": {"O": {"from": -1.15, "to": -1.07}}, "mean_basin_volumes_Å3": {"Ca": 12.5, "Fe": 6.9, "Po": 11.9, "O": 14.8}}, "structure": {"cell": {"a": 5.245, "c": 10.106}, "sites": [["Ca", "2b", 0, 0, 0], ["Fe", "2c", "1/3", "2/3", 0.25], ["Po", "2d", "2/3", "1/3", 0.25], ["O", "12i", 0.0142, 0.3758, 0.1407]], "relaxed_in": "r²SCAN+U (U = 2.5 eV on Fe)", "starting_structure": "a guess, made by putting other elements into another crystal's structure, with its cell estimated from like compounds, by learned potentials and a fit to DFT's volumes"}, "ground_state": {"method": "r²SCAN+U", "program": "our DFT code", "energy_above_hull_meV_per_atom": 100, "magnetic_order": "ferromagnetic"}, "notes_on_the_results": {"notes": ["The remaining notes are on the crystal's structure and ground state.", "In its magnetic order, a distortion strains the crystal by up to 3.0% and shifts atoms by up to 0.09 Å, which is averaged out in the structure that is given."]}, "run_times": {"this_property": ["Our DFT code, r²SCAN+U single point with Bader charges (18 atoms, 180 k-points, spin-polarised): 60 s on 16 vCPUs (Intel Xeon)."]}}